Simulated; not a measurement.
{"formula": "Ba2SiSe2S2", "space_group": "P2_1/m", "property": "relaxed structure and formation energy", "method": {"name": "r²SCAN+rVV10", "program": "dft"}, "notes": ["A learned potential took the relaxation's first steps, and DFT finished it. No distortion of lower symmetry was looked for, except any that an order of spins or orbitals brings, so the crystal may be unstable against one.", "The hull is built from a list of measured and predicted phases of these elements, in the same method. Most of those were relaxed by a learned potential and then loosely by DFT, which in a few left the potential's cell as it was.", "A label such as Ba1 counts that element's sites, in the structure's order.", "The formation energy is relative to bcc Ba, diamond Si, trigonal Se and orthorhombic S₈.", "The gap in r²SCAN+rVV10 is typically 20 to 30% too narrow, by our tests."], "structure": {"cell": {"a": 6.559, "b": 6.989, "c": 9.113, "beta": 109.89}, "sites": [["Ba", "2e", 0.1688, 0.25, 0.4053], ["Ba", "2e", 0.296, 0.25, 0.9637], ["Si", "2e", 0.6958, 0.25, 0.7797], ["Se", "4f", 0.476, 0.5079, 0.7128], ["S", "2e", 0.8459, 0.25, 0.029], ["S", "2e", 0.9145, 0.25, 0.6542]], "relaxed_in": "r²SCAN+rVV10", "before_relaxation": {"source": "a calculated one from the Open Quantum Materials Database", "space_group": "P2_1/m", "cell": {"a": 6.82, "b": 7.078, "c": 9.113, "beta": 108.49}, "sites": [["Ba", "2e", 0.195, 0.25, 0.4193], ["Ba", "2e", 0.2858, 0.25, 0.9574], ["Si", "2e", 0.7097, 0.25, 0.7871], ["Se", "4f", 0.4926, 0.5046, 0.7229], ["S", "2e", 0.8559, 0.25, 0.0323], ["S", "2e", 0.9138, 0.25, 0.6505]]}}, "values": {"formation_energy_eV_per_atom": -1.798, "energy_above_hull_meV_per_atom": 37, "cohesive_energy_eV_per_atom": 4.77, "band_gap_eV": 2.89, "gap_is_direct": false, "least_direct_gap_eV": 2.92, "density_g_per_cm3": 4.44, "volume_Å3_per_atom": 28.06, "magnetic_order": "none", "dimensions_of_bonding": 3, "is_polar": false, "nearest_neighbours_Å": {"Si–S": 2.12, "Si–Se": 2.26, "Ba–S": 3.07}, "neighbours": {"Ba1": "4 S (1 at 3.24, 1 at 3.36 and 2 at 3.55 Å) and 4 Se (2 at 3.34 and 2 at 3.36 Å)", "Ba2": "5 S at 3.07 to 3.62 Å, 4 Se (2 at 3.28 and 2 at 3.42 Å) and 1 Si at 3.56 Å", "Si": "2 S at 2.12 and 2.15 Å and 2 Se at 2.26 Å [SiS₂Se₂ tetrahedron, angles 106 to 115°]", "Se": "1 Si at 2.26 Å and 4 Ba at 3.28 to 3.42 Å", "S1": "1 Si at 2.15 Å and 5 Ba at 3.20 to 3.62 Å", "S2": "1 Si at 2.12 Å and 4 Ba (1 at 3.07, 1 at 3.24 and 2 at 3.55 Å)"}, "lowest_mixture_of_other_formulas": [{"formula": "Ba2SiSe4", "space_group": "P2_1/m", "share_of_atoms": 0.5, "formation_energy_eV_per_atom": -1.718, "structure_is_from": "the Materials Project"}, {"formula": "Ba2SiS4", "space_group": "P2_1/m", "share_of_atoms": 0.5, "formation_energy_eV_per_atom": -1.919, "structure_is_by_analogy": true}], "energy_above_that_mixture_meV_per_atom": 21}, "notes_on_the_results": {"notes": ["Through its 4 Se and 4 S, Ba1 shares faces with 2 Ba, edges with 6 Ba and 3 Si, and corners with 7 Ba and 2 Si. Through its 4 Se and 5 S, Ba2 shares faces with 4 Ba and 1 Si, edges with 4 Ba and 3 Si, and corners with 9 Ba. Through its 2 Se and 2 S, Si shares a face with 1 Ba, edges with 6 Ba, and corners with 2 Ba.", "The crystal lies 37 meV per atom above another structure of this formula, one from OQMD in space group P2_1/m too but with its atoms arranged differently. That structure has a formation energy of −1.835 eV per atom and 28.4 Å³ per atom, and is listed with 14 atoms in its primitive cell. On its own mesh of k-points, that structure's gap is 3.2 eV in r²SCAN+rVV10.", "No moments survive from a start with parallel spins.", "The band gap is indirect, from Γ to a point near k = (0.17, 0, 0.16). At their nearest, the two edges' k-points lie 0.24 Å⁻¹ apart. The least direct gap lies at a point near k = (0.17, 0, 0.16). Here k is in the reciprocal axes of the conventional cell."], "on_the_method": {"known_error": "On compounds with a large volume per atom in our tests, it missed measured formation enthalpies by 0.06 eV per atom and volumes by 1.7% on average. Its competing phases and elements may have used any of our builds. Put on one zero, their energies agreed within 0.13 meV per atom in nine of ten, but about one magnetic run in fifty ended in another state."}}, "run_times": {"relaxation_and_ground_state": ["The learned potential PET-MAD, first guess at the structure, which DFT may not use (14 atoms): 12 s on 4 vCPUs (Intel Xeon).", "r²SCAN+rVV10 single point (14 atoms, 24 k-points, spin-polarised): 18 s on 4 vCPUs (AMD EPYC).", "r²SCAN+rVV10 single point (14 atoms, 96 k-points): 6 s on 16 vCPUs (AMD EPYC).", "r²SCAN+rVV10 relaxation (14 atoms, 24 k-points, 6 steps): 12 s on 16 vCPUs (AMD EPYC).", "r²SCAN+rVV10 single point with band energies, 2 runs (14 atoms, 24 k-points): 9 s (bands at 32 k-points) and 13 s (bands at 85 k-points) on 16 vCPUs (AMD EPYC).", "r²SCAN+rVV10 single point with band energies (14 atoms, 24 k-points, bands at 10 k-points): 13 s on 4 vCPUs (AMD EPYC).", "Together these used 14 vCPU-minutes."]}}